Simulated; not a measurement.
{"fragment": "Ni(CH2CHCH2)Cp", "formula": "NiC8H10", "covered_by": "Si*, 15 in the cell, or 13.0 a nm²", "abbreviations": {"Cp": "cyclopentadienyl, C5H5"}, "face": "NiSi(111)", "about": "Part of a network of reactions for the thermal atomic layer deposition of NiSi on itself. The slab was cut from the crystal at rev-vdW-DF2's lattice (a = 5.156, b = 3.364, c = 5.600 Å), and is 8.2 Å thick, with its lowest 57% of atoms held and Ni and Si outermost. In rev-vdW-DF2 it had the lowest surface energy, by only 1 to 3%, of 39 endings of 9 low-index faces that aren't polar, each in its smallest cell, at chemical potentials midway between those of the film's equilibria with its two neighbouring solids. In rev-vdW-DF2's tests of this slab with Cl, CO and an adatom, a finer k-mesh than the energies' moved an energy of adsorption by up to 0.01 eV (0.8%), a wider cell (where the site was the same) by 0.009 eV (0.7%), and more held layers by 0.03 eV (2.3%), where the percentages are of those energies' mean size.", "method": "Plane-wave PAW DFT in our DFT code. rev-vdW-DF2 made the structures and vibrations, from starts that learned potentials proposed, and r²SCAN+rVV10, optB88-vdW and RPBE are single points on those structures. optB88-vdW is close kin to rev-vdW-DF2, so their agreement shows little. RPBE has no dispersion, so it binds large fragments too weakly, to the slab and to each other. A star marks what is adsorbed. Energies are electronic, with no zero-point energy unless they say so. PET-MAD ran with D3 dispersion. The slab is Ni42Si48, with its lowest 51 atoms held, in a cell of 1.16 nm² by 30 Å, with a dipole correction. Its k-mesh is 2×2 shifted for structures and 3×3 shifted for energies, which are extrapolated from a Gaussian smearing of 0.2 eV. Each energy had a search for lower electronic states. rev-vdW-DF2's also tested for a magnet, and the other methods have spin only where it found one. In a bond or a structure the slab's atoms are marked (s) and the layer's (l), and z is from the slab's highest atom under the layer alone. Atoms count as bonded within 1.22 times the sum of their covalent radii plus 0.1 Å, and hollows of different stacking aren't told apart. Wavenumbers are with the slab held still, so by the reduced mass the stretch of a bond to one of its atoms is too low, by up to about half where that atom is much the lighter. The layer is held still too, so the stretch of a heavy atom's bond to one of its light atoms can be several times too low. The layer serves as the surface. Its atoms stay near their places in the lowest arrangement found in which all touch the slab, and none of the slab's moves by over about 1.8 Å. Each energy is taken against that layer alone. Whatever the equation names is added to the whole layer. Whether such a layer would form, or last at a process's temperature, isn't tested here.", "the_layer_alone_in_rev-vdW-DF2": {"copies_by_their_bonds": {"Si to 2 Si": 6, "Si to 2 Ni and 1 Si": 3, "Si to 1 Ni and 2 Si": 3, "Si to 1 Ni and 1 Si": 3}, "contacts_of_bonding_length_between_copies": {"Si–Si": 21}}, "known_errors": ["Against 9 binding energies of H, O and small molecules on Ru, Rh and Ir, derived from measurements, the mean absolute error was 0.33 eV (29% of the mean size) in rev-vdW-DF2, 0.49 (43%) in r²SCAN+rVV10, 0.33 (29%) in optB88-vdW and 0.29 (25%) in RPBE. In rev-vdW-DF2, all of them were too strong. RPBE's error is mostly that of NH₃ and two alkanes, which it binds too weakly or not at all. In rev-vdW-DF2, 7 differences between them of over 0.2 eV (0.61 on average) were 25% off, and 100% had the right sign. So rev-vdW-DF2 missed our pass mark (0.2 eV and 25%, with differences under 50% off and 85% right in sign). Trends between faces are barely tested. No measured case had a halogen, a precursor or a large ligand, or was on Mo or a compound.", "In all 26 whole reactions that were checked against tabulated enthalpies (of metal halides, carbonyls and RuO₄), all four methods put the way from the gaseous precursor to the film too far uphill, by a mean 1.6 to 1.9 eV a molecule (47% to 57% of the mean size). Their spread doesn't show this error, and how it's shared among the steps is unknown.", "That check is of clean faces. Among spectators only two values were checked, water's binding among O on Ru and CO's barrier to burning among O on Rh (with 0.44 of a layer, against the measured 0.5), and the mean absolute error was 0.18 eV (20% of the mean size) in rev-vdW-DF2, 0.33 (37%) in r²SCAN+rVV10, 0.18 (21%) in optB88-vdW and 0.27 (30%) in RPBE. These are too few for a pass.", "A lower arrangement may exist. A fragment that is no step's reactant has seldom had such a start.", "Of 161 random states and tops on covered faces, a search twice as long from another seed found one lower by over 0.1 eV for 29 (18%), by 1.12 eV at most, and only a higher one for 25. It found one for 1 of the 2 that had none.", "In 14 random cases with no spin in the narrower cells, VASP's r²SCAN+rVV10 gave the saddles' heights over their two ends within 0.008 eV of this program's on average (1.0% of their mean size), and 0.04 eV at worst."], "search": "The learned potential PET-MAD relaxed 112 starts, and then 96 changes to the lowest. The starts brought the free molecule down onto the layer, so a lower form may lie behind a barrier. Another learned potential relaxed the lowest again, with more starts. DFT relaxed 5 of the proposed structures.", "reaction": "Ni(CH2CHCH2)Cp(g) → Ni(CH2CHCH2)(Cp)*", "its_energy_eV": {"covered": {"rev-vdW-DF2": -0.65, "r²SCAN+rVV10": -0.6, "optB88-vdW": -0.77, "RPBE": 0.35, "range": "1.12 eV, 189% of their mean size (0.17 eV without RPBE)", "signs": "differ, but only by RPBE's"}, "clean": {"rev-vdW-DF2": -1.93, "r²SCAN+rVV10": -2.15, "optB88-vdW": -2.04, "RPBE": -0.57}}, "rise_from_the_clean_face_eV": {"rev-vdW-DF2": 1.27, "r²SCAN+rVV10": 1.55, "optB88-vdW": 1.28, "RPBE": 0.92, "range": "0.63 eV, 50% of their mean size (0.28 eV without RPBE)", "signs": "agree"}, "in_rev-vdW-DF2": {"bonded": "C to 1 Si (×2)", "bonded_on_the_clean_face": "Ni to 1 Si; C to 1 Si", "bonds_to_the_slab_Å": {"C12–Si(l)": [1.96], "C14–Si(l)": [1.98]}, "own_bonds_Å": {"Ni1–C2": 2.03, "Ni1–C5": 1.96, "C2–C5": 1.41, "Ni1–C7": 2.01, "C5–C7": 1.42, "Ni1–C10": 2.01, "C10–C12": 1.52, "C12–C14": 1.59, "Ni1–C16": 2.03, "C14–C16": 1.51, "Ni1–C18": 1.96, "C10–C18": 1.43, "C16–C18": 1.42}, "bader_charge_e": -1.1, "bader_charges_e": {"Ni1": 0.52, "C2": -0.15, "C5": -0.09, "C7": -0.15, "C10": -0.13, "C12": -0.57, "C14": -0.55, "C16": -0.13, "C18": -0.11}, "work_function_eV": {"the_layer_alone": 4.43, "with_it": 4.09}, "structure_Å": "Ni1 0.00 0.00 6.25; C2 1.39 -0.41 7.68; H3 0.82 -1.10 8.32; H4 2.41 -0.72 7.44; C5 1.05 0.96 7.60; H6 1.79 1.66 7.20; C7 -0.30 1.39 7.68; H8 -0.54 2.43 7.45; H9 -1.01 0.87 8.34; C10 -1.36 0.27 4.80; H11 -2.35 0.70 4.96; C12 -0.43 0.80 3.73; H13 -0.10 1.84 3.91; C14 0.79 -0.21 3.79; H15 1.68 0.32 4.20; C16 0.31 -1.30 4.73; H17 0.84 -2.24 4.84; C18 -1.06 -1.11 5.03; H19 -1.72 -1.85 5.49; Si(l) -1.40 0.79 2.03; Si(l) 1.51 -0.80 2.05"}, "notes": ["Ni(CH2CHCH2)(Cp)* is bound differently on the clean face (Ni to 1 Si; C to 1 Si), so the two faces' values are of unlike states."], "run_times": ["a search for a fragment's layers with the learned potential PET-MAD (111 atoms): 1,681 s on 16 vCPUs (AMD EPYC).", "anneals by molecular dynamics, and relaxations with a learned potential, and not DFT (105 atoms): 44 s on one shared H100.", "relaxations with a learned potential, and not DFT, 2 runs (105 to 124 atoms): 4 to 33 s each on one shared H100.", "rev-vdW-DF2 relaxation of a slab in our DFT code, 9 runs (105 to 124 atoms): 53 to 775 s each on 16 vCPUs (AMD EPYC, Intel Xeon).", "rev-vdW-DF2 single point on a slab in our DFT code, with a search for lower electronic states, 5 runs (105 to 124 atoms): 61 to 596 s each on 16 vCPUs (AMD EPYC, Intel Xeon).", "a search for a fragment's poses with the learned potential PET-MAD (124 atoms): 1,286 s on 16 vCPUs (Intel Xeon).", "r²SCAN+rVV10 single point on a slab in our DFT code, with a search for lower electronic states, 2 runs (105 to 124 atoms): 195 to 677 s each on 16 vCPUs (AMD EPYC, Intel Xeon).", "optB88-vdW single point on a slab in our DFT code, with a search for lower electronic states, 2 runs (105 to 124 atoms): 79 to 173 s each on 16 vCPUs (Intel Xeon).", "RPBE single point on a slab in our DFT code, with a search for lower electronic states, 2 runs (105 to 124 atoms): 84 to 100 s each on 16 vCPUs (Intel Xeon).", "rev-vdW-DF2 force constants of an adsorbate by finite differences in our DFT code, 4 runs (124 atoms): 512 to 1,297 s each on 16 vCPUs (AMD EPYC, Intel Xeon)."]}